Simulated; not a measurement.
{"material": "amorphous Lu₀.₇Zr₀.₃O₁.₆₅ on 4H-SiC", "family": "amorphous insulators on GaN and silicon carbide", "design": {"channel": "4H-SiC", "host": "Lu", "guest": "Zr", "share": 0.3, "nitrogen": 0}, "what": "one cell of amorphous Lu₀.₇Zr₀.₃O₁.₆₅", "formula": "Lu26Zr11O61", "method": "Quenched from the melt with the learned potential PET-MAD, which also gave the vibrations, and relaxed with its cell in r²SCAN (our DFT code). The gap with vibrations is from one snapshot, so its difference from the gap at rest is noisy. A gap is at Γ. It passes over one filled level for every 20 anions, and up to as many empty ones that are spread over fewer than ten atoms. The optical permittivity is from r²SCAN in VASP.", "check_against_measurements": {"summary": "Barriers for holes were compared with 18 photoemission values from three groups, mostly of simple oxides on GaN. A change of insulator within one group's values was 0.63 eV off, against 1.03 eV for predicting no change, but among the metal oxides alone it was hardly better than predicting no change. Barriers for electrons failed the same check (1.6 eV off, no better than no change), and oxynitrides, the interface's own dipole and the other properties are unchecked.", "properties": {"barrier for holes": {"bar": "missed, with an error in a change of 0.63 eV, where 0.5 was allowed and predicting no change gives 1.03", "least_change_taken_as_resolved": "0.65 eV"}}, "failed": {"barrier for electrons": "an error in a change of 1.63 eV, against a bar of 0.50 and 1.60 for predicting no change"}}, "known_limit": "Against 12 measured cases on GaN and SiC, ten of this method's conduction edges were within about 0.8 eV, as often high as low. MgO's was about 3 eV too low, and that of an oxide of Al and Ti 1.5 eV too high. So a change in the barrier for electrons between insulators was no better than predicting none.", "caveats": ["By our own rule, a cell is partly crystallised if its cations' strongest Bragg peak is over half a perfect crystal's. Glassy ones have 0.15 to 0.4 of it, and some lie between.", "The hybrid's gaps of these glasses can miss those of real films by about 2 eV either way. Silica's is 9.9 eV against a measured 8.9 (Afanas'ev and Stesmans, 2000), and MgO's barriers on GaN are 2.3 eV for holes and 0.1 for electrons, against a measured 1.2 and 2.8 (Supardan and colleagues, 2019)."], "quench_ps": 14.4, "partly_crystallised": false, "density_g_cm3": 8.157, "optical_permittivity_zz": 3.996, "gap_ev": {"r2scan": 4.06, "hse06": 5.177, "dielectric_dependent_pbe0": 5.921, "dielectric_dependent_pbe0_with_vibrations": 5.781}, "cations": {"Lu": {"anions_around": 6.462, "median_bond_angstrom": 2.259}, "Zr": {"anions_around": 6.091, "median_bond_angstrom": 2.106}}, "largest_force_left_ev_angstrom": 0.044, "structure_from_learned_potential": {"lattice_angstrom": [[10.978, 0.0, 0.0], [0.0, 10.978, 0.0], [0.0, 0.0, 10.978]], "sites_fractional": [["Lu", 0.6071, 0.5208, 0.3057], ["Lu", 0.5366, 0.5907, 0.9325], ["Lu", 0.4745, 0.9902, 0.1497], ["Zr", 0.3689, 0.6619, 0.2022], ["Zr", 0.8819, 0.4366, 0.4304], ["O", 0.332, 0.2756, 0.346], ["O", 0.2419, 0.4668, 0.1596], ["Lu", 0.2299, 0.4413, 0.3654], ["O", 0.0986, 0.1814, 0.5219], ["O", 0.1967, 0.7301, 0.5687], ["O", 0.6975, 0.4669, 0.4726], ["O", 0.8542, 0.5988, 0.0538], ["O", 0.6432, 0.9302, 0.093], ["Lu", 0.4154, 0.1376, 0.4681], ["O", 0.1591, 0.0862, 0.8732], ["O", 0.9068, 0.8271, 0.7835], ["O", 0.6114, 0.3745, 0.1771], ["O", 0.9911, 0.091, 0.044], ["Zr", 0.5765, 0.2962, 0.9789], ["O", 0.4421, 0.4276, 0.9988], ["Zr", 0.7532, 0.6796, 0.7362], ["O", 0.8175, 0.5019, 0.261], ["Lu", 0.3605, 0.1178, 0.864], ["O", 0.8674, 0.2533, 0.4398], ["Lu", 0.0297, 0.1751, 0.3373], ["O", 0.2979, 0.9372, 0.7521], ["Lu", 0.2712, 0.8064, 0.8987], ["Lu", 0.0258, 0.5882, 0.2041], ["O", 0.4669, 0.7421, 0.534], ["O", 0.197, 0.6873, 0.2731], ["O", 0.1929, 0.4875, 0.547], ["O", 0.9437, 0.3723, 0.0066], ["O", 0.5628, 0.6304, 0.1294], ["O", 0.7377, 0.2271, 0.048], ["O", 0.5381, 0.0452, 0.3259], ["Zr", 0.9546, 0.7174, 0.9506], ["Lu", 0.1653, 0.8396, 0.4012], ["O", 0.8581, 0.0893, 0.2783], ["O", 0.2051, 0.1835, 0.1168], ["O", 0.412, 0.7036, 0.7834], ["Lu", 0.6882, 0.9117, 0.8955], ["O", 0.6945, 0.4444, 0.9437], ["O", 0.0437, 0.3764, 0.3142], ["O", 0.7547, 0.2957, 0.7136], ["Lu", 0.2259, 0.3595, 0.6978], ["Lu", 0.247, 0.5088, 0.963], ["Lu", 0.9291, 0.2177, 0.625], ["Lu", 0.9752, 0.9931, 0.8695], ["O", 0.5262, 0.002, 0.8315], ["O", 0.5796, 0.2214, 0.532], ["Lu", 0.8704, 0.409, 0.8206], ["O", 0.255, 0.3229, 0.8918], ["O", 0.3227, 0.946, 0.0276], ["O", 0.7906, 0.0635, 0.8447], ["O", 0.4121, 0.5404, 0.332], ["O", 0.4067, 0.4485, 0.6404], ["Lu", 0.3549, 0.3046, 0.1542], ["Lu", 0.7168, 0.1106, 0.4137], ["Zr", 0.1531, 0.0065, 0.093], ["O", 0.9154, 0.5979, 0.8016], ["O", 0.7383, 0.9075, 0.4432], ["O", 0.6806, 0.8499, 0.7013], ["O", 0.792, 0.0779, 0.5896], ["O", 0.8473, 0.7075, 0.582], ["Lu", 0.8098, 0.0578, 0.1023], ["Zr", 0.8643, 0.909, 0.6105], ["Lu", 0.6441, 0.1263, 0.71], ["Zr", 0.7893, 0.4114, 0.1007], ["O", 0.2708, 0.9857, 0.4889], ["O", 0.5237, 0.248, 0.8115], ["O", 0.4579, 0.166, 0.0521], ["O", 0.0038, 0.0254, 0.6795], ["O", 0.9882, 0.599, 0.4149], ["O", 0.0303, 0.2954, 0.7773], ["O", 0.353, 0.6688, 0.0144], ["O", 0.2052, 0.5615, 0.7702], ["O", 0.0947, 0.6211, 0.0161], ["Lu", 0.7311, 0.7409, 0.1267], ["Lu", 0.5978, 0.3955, 0.6254], ["Lu", 0.0413, 0.6084, 0.6125], ["Zr", 0.3356, 0.6182, 0.6293], ["O", 0.6667, 0.7196, 0.3251], ["O", 0.1275, 0.9901, 0.2675], ["O", 0.0945, 0.8594, 0.9651], ["O", 0.6313, 0.5525, 0.7385], ["O", 0.9891, 0.8747, 0.4776], ["O", 0.6864, 0.7187, 0.9172], ["Lu", 0.8548, 0.7504, 0.3876], ["Lu", 0.0891, 0.2498, 0.9609], ["O", 0.924, 0.7529, 0.2135], ["Lu", 0.4741, 0.8708, 0.6892], ["O", 0.3123, 0.1782, 0.6641], ["Zr", 0.5567, 0.8536, 0.4134], ["Zr", 0.1858, 0.0471, 0.6355], ["O", 0.5288, 0.9891, 0.552], ["O", 0.8539, 0.8737, 0.0118], ["O", 0.9362, 0.4368, 0.6073], ["O", 0.4288, 0.8278, 0.267]]}, "structure_after_r2scan": {"lattice_angstrom": [[10.567, 0.144, 0.202], [0.144, 11.191, 0.075], [0.202, 0.075, 11.245]], "sites_fractional": [["Lu", 0.6077, 0.5277, 0.2994], ["Lu", 0.5442, 0.5925, 0.9403], ["Lu", 0.4571, 0.9965, 0.1678], ["Zr", 0.3666, 0.6697, 0.1992], ["Zr", 0.8904, 0.4289, 0.4201], ["O", 0.3265, 0.275, 0.3394], ["O", 0.219, 0.4775, 0.1612], ["Lu", 0.2222, 0.4422, 0.3752], ["O", 0.1024, 0.1583, 0.5198], ["O", 0.2131, 0.6926, 0.5437], ["O", 0.697, 0.4683, 0.4558], ["O", 0.8554, 0.6086, 0.0562], ["O", 0.6272, 0.9345, 0.0962], ["Lu", 0.4085, 0.1425, 0.4737], ["O", 0.1619, 0.0842, 0.8522], ["O", 0.9102, 0.8269, 0.7798], ["O", 0.6226, 0.3873, 0.1741], ["O", 0.9825, 0.0877, 0.0359], ["Zr", 0.5817, 0.3007, 0.9905], ["O", 0.4387, 0.4301, 0.0091], ["Zr", 0.7532, 0.6846, 0.7327], ["O", 0.835, 0.4999, 0.2542], ["Lu", 0.3586, 0.1309, 0.8937], ["O", 0.8632, 0.2483, 0.4431], ["Lu", 0.0331, 0.1633, 0.3452], ["O", 0.2644, 0.8916, 0.7356], ["Lu", 0.2721, 0.8079, 0.9075], ["Lu", 0.0315, 0.6032, 0.1916], ["O", 0.4786, 0.7487, 0.5394], ["O", 0.1903, 0.7149, 0.2551], ["O", 0.168, 0.4414, 0.5534], ["O", 0.954, 0.3886, 0.9875], ["O", 0.5666, 0.6393, 0.1316], ["O", 0.7523, 0.2369, 0.0503], ["O", 0.5363, 0.0454, 0.3317], ["Zr", 0.9466, 0.7201, 0.9388], ["Lu", 0.1915, 0.8426, 0.4063], ["O", 0.8552, 0.0878, 0.2758], ["O", 0.2002, 0.173, 0.0976], ["O", 0.4332, 0.7064, 0.7889], ["Lu", 0.6687, 0.9103, 0.8986], ["O", 0.6966, 0.4473, 0.945], ["O", 0.0508, 0.3526, 0.321], ["O", 0.7493, 0.2881, 0.7164], ["Lu", 0.2413, 0.3567, 0.7032], ["Lu", 0.2446, 0.5085, 0.9631], ["Lu", 0.9286, 0.2167, 0.6223], ["Lu", 0.9666, 0.9896, 0.8683], ["O", 0.5004, 0.9996, 0.8286], ["O", 0.5755, 0.2264, 0.5345], ["Lu", 0.8601, 0.4164, 0.807], ["O", 0.2522, 0.322, 0.9013], ["O", 0.32, 0.9491, 0.0309], ["O", 0.7717, 0.0602, 0.853], ["O", 0.4033, 0.5456, 0.3235], ["O", 0.4172, 0.4562, 0.6275], ["Lu", 0.3278, 0.3056, 0.1523], ["Lu", 0.7152, 0.106, 0.4236], ["Zr", 0.1403, 0.9988, 0.0982], ["O", 0.9217, 0.5991, 0.7948], ["O", 0.7461, 0.905, 0.4475], ["O", 0.6784, 0.8538, 0.7052], ["O", 0.791, 0.0754, 0.5944], ["O", 0.858, 0.7082, 0.5818], ["Lu", 0.7967, 0.062, 0.1062], ["Zr", 0.8695, 0.9081, 0.6097], ["Lu", 0.6324, 0.1274, 0.7142], ["Zr", 0.8004, 0.4222, 0.0958], ["O", 0.2902, 0.977, 0.5053], ["O", 0.5192, 0.244, 0.8353], ["O", 0.4606, 0.1721, 0.0697], ["O", 0.9983, 0.0251, 0.6838], ["O", 0.0042, 0.5859, 0.405], ["O", 0.0316, 0.2978, 0.7659], ["O", 0.3553, 0.6659, 0.0148], ["O", 0.2195, 0.5549, 0.767], ["O", 0.0996, 0.6378, 0.001], ["Lu", 0.7318, 0.7537, 0.1338], ["Lu", 0.6147, 0.3983, 0.6124], ["Lu", 0.0432, 0.5913, 0.6055], ["Zr", 0.3533, 0.6242, 0.6439], ["O", 0.6697, 0.7246, 0.3276], ["O", 0.1451, 0.9937, 0.2717], ["O", 0.0888, 0.8654, 0.9703], ["O", 0.6536, 0.5407, 0.7368], ["O", 0.003, 0.8722, 0.4784], ["O", 0.6956, 0.7183, 0.9132], ["Lu", 0.8643, 0.7501, 0.3916], ["Lu", 0.0761, 0.2435, 0.947], ["O", 0.9192, 0.7626, 0.2146], ["Lu", 0.4637, 0.8806, 0.6824], ["O", 0.3211, 0.1738, 0.6662], ["Zr", 0.5582, 0.8592, 0.4166], ["Zr", 0.1884, 0.0444, 0.6512], ["O", 0.539, 0.9976, 0.5537], ["O", 0.8446, 0.8758, 0.0075], ["O", 0.9106, 0.439, 0.6003], ["O", 0.4185, 0.8307, 0.2802]]}, "run_times": ["r²SCAN and HSE06 on the channel's crystal in our DFT code (8 atoms): 8 s on 16 vCPUs (Intel Xeon).", "melt, quench and vibrations of the glass with PET-MAD, 6 runs (98 atoms): 1,719 to 1,880 s each on 4 vCPUs (AMD EPYC).", "r²SCAN relaxation of the glass in our DFT code, 6 runs (98 atoms): 248 to 1,108 s each on 16 vCPUs (AMD EPYC, Intel Xeon).", "levels of the glass in our DFT code, once with HSE06 and twice with dielectric-dependent PBE0, 6 runs (98 atoms): 368 to 1,515 s each on 16 vCPUs (AMD EPYC, Intel Xeon).", "melt and quench of the insulator on the channel with PET-MAD, 10 runs (270 atoms): 746 to 1,588 s each on 16 vCPUs (AMD EPYC, Intel Xeon).", "r²SCAN relaxation of the stack in our DFT code, 10 runs (366 atoms): 353 to 1,297 s each on 16 vCPUs (Intel Xeon)."]}